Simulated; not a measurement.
{"property": "binding energies and charge levels of a defect pair", "host": "β-Ga₂O₃", "formula": "Ga2O3", "space_group": "C2/m", "defect": "Be on a site of Ga next to Ca on a site of Ga", "symbol": "Be_Ga–Ca_Ga", "method": "The defects' values and the gaps are calculated by DFT, and not measured. The main ones are the hybrid HSE06's, with PBE0's and r²SCAN's beside them where those were obtained. The program is the DFT code, a plane-wave PAW code, at 420 eV, with one mean-value k-point in each supercell. In every functional the cell is held at r²SCAN's lattice, and the host's sites and the distances between them are r²SCAN's. At each charge r²SCAN relaxed many starts in the small cell (sites, bonds made or broken, spins and random moves), and the best of those in the main cell. HSE06 then relaxed the best few at the charges that might be stable, with further starts where a carrier might settle on one atom. PBE0, whose gap is wider, relaxed HSE06's lowest states again. Charged cells have Kumagai and Oba's correction (Phys. Rev. B 89, 195205), by our own code, with the static permittivity. Band edges are the perfect crystal's in the same functional, a hybrid's from a coarse mesh plus r²SCAN's change to a fine one, and they aren't shifted to the measured gap. As a check of the size, r²SCAN's lowest structures were relaxed again in the large cell. There is no spin–orbit coupling, dispersion term or vibrational energy. Each run's spin is collinear and fixed. Open shells with no net spin were tried only on dangling bonds in a covalent crystal, or where some moments had turned over by themselves. Holes on separate anions were mostly tried only with parallel spins, so their net spin is undecided.", "known_error": "Against 60 measured levels of pairs, most of them in Si and none a deep one in an oxide, this method's HSE06 missed by 0.09 eV on average and by at most 0.42, so close levels or spins may be in the wrong order, and 14 of the 60 came out metastable or at or beyond a band's edge. Against 18 measured binding energies HSE06 missed by 0.21 eV on average and by at most 0.74, nearly always binding too strongly. Other functionals' values weren't checked against measurements. Levels in wide-gap oxides and nitrides are probably less sure, since they move with the share of exact exchange. The large cell moved about 95% of r²SCAN's levels and bindings by 0.09 eV or less, though it tends to move a layered host's further. Searching 61 defects again, with three times the random moves, found a lower state in HSE06 for 5 of them, by 0.2 to 0.5 eV, and at 7 of 183 stable charges.", "definitions": "The two parts are nearest neighbours of their kinds of site, and an interstitial lies beside its partner or on an atom beside it. A binding energy is the separate parts' energy less the pair's, so it's positive where they attract. At a fixed charge the parts share it in the cheapest way that their counted states allow, which may leave a hole (h⁺) or an electron (e⁻) to the crystal. At a given Fermi level each has its own stable charge, and electrons come and go at that level. A neutral defect is the lowest of its neutral state and its charged ones with their carriers given to the crystal, at the band's edge or self-trapped. Each charge has the lowest sites, shape and spin that were found for it, so a level may join states on unlike sites. Levels are thermodynamic. Stable charges, structures and unlabelled values are HSE06's. A level at or just beyond an edge is of a localised state, and may lie inside the real gap, above all where HSE06's is too narrow. Another functional's values are for the same charges, from its own valence band, and may lie outside its own gap. They're left out where no such state was obtained in it, or its lowest isn't counted. A state isn't counted if a carrier has over 30% of its weight spread on the far half of the atoms, so shallow, hydrogen-like levels are missing, and such a donor or acceptor shows as charged across the gap. Nor is one in which the host breaks down at an extreme charge, by joining its anions with more holes than the parts bring or by further atoms leaving their sites, though most that have a milder charge's shape do count, as do most pairs with v_O at +2. Such states weren't searched in full. A state's energy is its cell's less the perfect cell's, with its electrons exchanged at the valence band's top and no reservoir for its atoms. Its nearest atoms are in Å from its middle. An atom's moment is the spin in its share of the cell, which can be a neighbour's dangling bond's. A small v is a vacancy.", "notes_with_values_in_HSE06_unless_they_name_another_method": ["Some of these results are doubtful; see the notes after them."], "band_gap_eV": {"HSE06": 4.18, "PBE0": 4.9, "r2SCAN": 3.03}, "binding_energies": {"at_fixed_charge": [{"reaction": "Be_Ga(+1) + Ca_Ga(0) → Be_Ga–Ca_Ga(+1)", "binding_eV": {"HSE06": 1.2, "PBE0": 1.2, "r2SCAN": 0.74, "r2SCAN_in_the_large_cell": 0.73}}, {"reaction": "Be_Ga(0) + Ca_Ga(0) → Be_Ga–Ca_Ga(0)", "binding_eV": {"HSE06": 1.2, "PBE0": 1.19, "r2SCAN": 0.69, "r2SCAN_in_the_large_cell": 0.67}}, {"reaction": "Be_Ga(0) + Ca_Ga(-1) → Be_Ga–Ca_Ga(-1)", "binding_eV": {"HSE06": 0.41, "PBE0": 0.4, "r2SCAN": 0.43, "r2SCAN_in_the_large_cell": 0.41}}, {"reaction": "Be_Ga(-1) + Ca_Ga(-1) → Be_Ga–Ca_Ga(-2)", "binding_eV": {"HSE06": -0.24, "PBE0": -0.24, "r2SCAN": -0.24, "r2SCAN_in_the_large_cell": -0.25}}], "by_fermi_level_in_HSE06": [{"fermi_level": "the host's own trapped hole's", "reaction": "Be_Ga(+1) + Ca_Ga(+1) + e⁻ → Be_Ga–Ca_Ga(+1)", "doubt": "Undecided, since in HSE06 it would move by -0.8 eV with the rearranged states that aren't counted.", "binding_eV": {"HSE06": 0.99}}, {"fermi_level": "mid-gap", "reaction": "Be_Ga(-1) + Ca_Ga(-1) → Be_Ga–Ca_Ga(-2)", "binding_eV": {"HSE06": -0.24}}, {"fermi_level": "the conduction band's bottom", "reaction": "Be_Ga(-1) + Ca_Ga(-1) → Be_Ga–Ca_Ga(-2)", "binding_eV": {"HSE06": -0.24}}], "between_neutral_defects_in_HSE06": {"binding_eV": {"HSE06": 1.2}, "with_their_carriers_in_the_crystal": []}, "further_apart_in_r2SCAN": {"charge": -2, "about": "Some pairings beyond nearest neighbours, on the nearest pair's kinds of site, each relaxed once at its spin, with no search. A negative energy means that it's bound more strongly.", "pairings": [{"sites_apart_Å": 4.47, "energy_above_the_nearest_pair_eV": {"r2SCAN": 0.05}}]}}, "stable_charges_in_HSE06": [1, 0, -1, -2], "charge_transition_levels": [{"transition": "(+1/0)", "above_valence_band_eV": {"HSE06": 0.55, "PBE0": 0.94, "r2SCAN": -0.04, "r2SCAN_in_the_large_cell": -0.02}, "below_conduction_band_in_HSE06_eV": 3.63}, {"transition": "(0/-1)", "above_valence_band_eV": {"HSE06": 1.56, "PBE0": 1.94, "r2SCAN": 0.46, "r2SCAN_in_the_large_cell": 0.46}, "below_conduction_band_in_HSE06_eV": 2.62}, {"transition": "(-1/-2)", "above_valence_band_eV": {"HSE06": 1.84, "PBE0": 2.23, "r2SCAN": 1.06, "r2SCAN_in_the_large_cell": 1.06}, "below_conduction_band_in_HSE06_eV": 2.35}], "parts_alone": {"Be_Ga": {"stable_charges_in_HSE06": [1, 0, -1], "charge_transition_levels": [{"transition": "(+1/0)", "above_valence_band_eV": {"HSE06": 0.55, "PBE0": 0.94, "r2SCAN": -0.1, "r2SCAN_in_the_large_cell": -0.08}, "below_conduction_band_in_HSE06_eV": 3.63}, {"transition": "(0/-1)", "above_valence_band_eV": {"HSE06": 1.2, "PBE0": 1.59, "r2SCAN": 0.4, "r2SCAN_in_the_large_cell": 0.39}, "below_conduction_band_in_HSE06_eV": 2.99}]}, "Ca_Ga": {"stable_charges_in_HSE06": [1, 0, -1], "charge_transition_levels": [{"transition": "(+1/0)", "above_valence_band_eV": {"HSE06": 0.45, "PBE0": 0.83, "r2SCAN": -0.67, "r2SCAN_in_the_large_cell": -0.66}, "below_conduction_band_in_HSE06_eV": 3.74}, {"transition": "(0/-1)", "above_valence_band_eV": {"HSE06": 0.77, "PBE0": 1.15, "r2SCAN": 0.2, "r2SCAN_in_the_large_cell": 0.21}, "below_conduction_band_in_HSE06_eV": 3.42}]}}, "states": [{"method": "HSE06", "charge": 1, "stable_for_fermi_levels_eV": [0.0, 0.55], "net_spin_μB": 1, "structure": "One Be lies 0.41 Å from a 4-fold site of Ga, with 4 O at 1.57 to 1.71 Å. One Ca lies 0.33 Å from a 6-fold site of Ga, with 6 O at 2.13 to 2.43 Å. Those two atoms are 3.22 Å apart. Of the host's other atoms, these have drawn together: O–O from 2.95 to 1.47 Å. Of the host's other atoms, these have drawn apart: O–Ga from 1.94 to 2.67 Å. Its largest moments, in μB, are 0.85 on O.", "energy_eV": {"HSE06": 5656.859}, "of_which_Kumagai_Oba_correction_eV": 0.082, "nearest_atoms": ["Be 0.02 -0.60 1.49", "Ca -0.02 0.60 -1.49", "O -1.20 -0.71 2.47", "O 0.99 0.65 1.41", "O 0.67 -2.01 0.99", "O -0.08 -1.32 -0.06", "O 2.11 0.73 -1.38", "O -2.02 0.72 -2.49", "O 0.16 -0.95 -3.16", "O -0.38 2.57 -0.37", "O 0.15 2.37 -3.16"], "next_state_found": {"method": "HSE06", "higher_by_eV": {"HSE06": 0.06}, "net_spin_μB": 1, "structure": "One Be lies 0.40 Å from a 4-fold site of Ga, with 4 O at 1.57 to 1.72 Å. One Ca lies 0.36 Å from a 6-fold site of Ga, with 6 O at 2.15 to 2.43 Å. Those two atoms are 3.18 Å apart. Of the host's other atoms, these have drawn together: O–O from 2.95 to 1.47 Å. Of the host's other atoms, these have drawn apart: O–Ga from 1.94 to 2.66 Å. Its largest moments, in μB, are 0.52 on O and 0.43 on O."}}, {"method": "HSE06", "charge": 0, "stable_for_fermi_levels_eV": [0.55, 1.56], "net_spin_μB": 0, "structure": "One Be lies 0.40 Å from a 4-fold site of Ga, with 4 O at 1.57 to 1.71 Å. One Ca lies 0.32 Å from a 6-fold site of Ga, with 6 O at 2.14 to 2.42 Å. Those two atoms are 3.22 Å apart. Of the host's other atoms, these have drawn together: O–O from 2.95 to 1.47 Å. Of the host's other atoms, these have drawn apart: O–Ga from 1.94 to 2.68 Å.", "energy_eV": {"HSE06": 5657.41}, "of_which_Kumagai_Oba_correction_eV": 0, "nearest_atoms": ["Be 0.02 -0.62 1.49", "Ca -0.02 0.62 -1.49", "O -1.21 -0.75 2.46", "O 0.97 0.64 1.42", "O 0.67 -2.04 0.99", "O -0.09 -1.34 -0.07", "O 2.12 0.70 -1.40", "O -0.46 2.48 -0.47", "O -2.03 0.67 -2.52", "O 0.15 -0.98 -3.17", "O 0.14 2.34 -3.19"], "next_state_found": {"method": "HSE06", "higher_by_eV": {"HSE06": 0.06}, "net_spin_μB": 0, "structure": "One Be lies 0.39 Å from a 4-fold site of Ga, with 4 O at 1.57 to 1.71 Å. One Ca lies on a 6-fold site of Ga, with 6 O at 2.19 to 2.39 Å. Those two atoms are 3.33 Å apart. Of the host's other atoms, these have drawn together: O–O from 2.95 to 1.47 Å. Of the host's other atoms, these have drawn apart: O–Ga from 1.94 to 2.89 Å."}}, {"method": "HSE06", "charge": -1, "stable_for_fermi_levels_eV": [1.56, 1.84], "net_spin_μB": 1, "structure": "One Be lies on a 4-fold site of Ga, with 4 O at 1.63 to 1.73 Å. One Ca lies on a 6-fold site of Ga, with 6 O at 2.15 to 2.35 Å. Those two atoms are 3.36 Å apart. Its largest moments, in μB, are 0.85 on O and 0.10 on O.", "energy_eV": {"HSE06": 5658.973}, "of_which_Kumagai_Oba_correction_eV": 0.196, "nearest_atoms": ["Be -0.08 -0.76 -1.50", "Ca 0.08 0.76 1.50", "O -0.99 -2.11 -1.58", "O -0.93 0.65 -1.49", "O 1.23 -0.73 -2.52", "O 0.37 -1.11 0.14", "O -2.06 0.79 1.30", "O 0.54 2.56 0.37", "O 2.13 0.76 2.44", "O -0.05 -0.91 3.11", "O -0.05 2.45 3.12"], "next_state_found": {"method": "HSE06", "higher_by_eV": {"HSE06": 0.21}, "net_spin_μB": 1, "structure": "One Be lies on a 4-fold site of Ga, with 4 O at 1.64 to 1.71 Å. One Ca lies on a 6-fold site of Ga, with 6 O at 2.19 to 2.31 Å. Those two atoms are 3.45 Å apart. Its largest moments, in μB, are 0.81 on O."}}, {"method": "HSE06", "charge": -2, "stable_for_fermi_levels_eV": [1.84, 4.18], "net_spin_μB": 0, "structure": "One Be lies on a 4-fold site of Ga, with 4 O at 1.56 to 1.83 Å. One Ca lies on a 6-fold site of Ga, with 6 O at 2.15 to 2.32 Å. Those two atoms are 3.25 Å apart.", "energy_eV": {"HSE06": 5660.81}, "of_which_Kumagai_Oba_correction_eV": 0.693, "nearest_atoms": ["Be -1.41 -0.75 -0.30", "Ca 1.41 0.75 0.30", "O -0.71 0.62 -0.05", "O -1.85 -0.79 -1.92", "O -0.46 -2.12 0.01", "O -2.70 -0.78 1.00", "O 2.05 -0.99 -0.90", "O 2.00 2.52 -0.90", "O 1.39 -0.93 1.86", "O 3.54 0.77 1.17", "O 1.39 2.47 1.86"], "next_state_found": {"method": "HSE06", "higher_by_eV": {"HSE06": 0.11}, "net_spin_μB": 0, "structure": "One Be lies on a 4-fold site of Ga, with 4 O at 1.66 to 1.72 Å. One Ca lies on a 6-fold site of Ga, with 6 O at 2.15 to 2.31 Å. Those two atoms are 3.42 Å apart."}}], "search": {"charges_tried": [-4, -3, -2, -1, 0, 1, 2], "r2SCAN_relaxations_in_the_small_cell": 445, "r2SCAN_relaxations_in_the_main_cell": 31, "HSE06_relaxations": 26}, "host_crystal": {"lattice": "relaxed in r²SCAN", "primitive_cell_Å": ["0.0000 3.0389 0.0000", "-1.3883 0.0000 5.6397", "6.1273 -1.5195 0.0024"], "atoms_Å": ["Ga 0.7000 0.0000 1.6630", "Ga 4.0390 1.5195 3.9792", "Ga 3.9246 0.0000 1.0480", "Ga 0.8144 1.5195 4.5941", "O 1.1667 0.0000 3.4363", "O 3.5723 1.5195 2.2059", "O 2.0360 0.0000 0.3591", "O 2.7030 1.5195 5.2830", "O 5.0319 0.0000 4.2674", "O -0.2929 1.5195 1.3748"], "static_permittivity_in_r2SCAN_xx_yy_zz": [10.2, 10.4, 12.2], "supercells": {"small": {"atoms": 80, "nearest_image_Å": 9.5}, "main": {"atoms": 170, "nearest_image_Å": 12.6, "matrix": [[-2, -2, -1], [-4, 1, 0], [1, -1, -2]], "k_point": [0.23, -0.188, -0.083]}, "large": {"atoms": 340, "nearest_image_Å": 16.3}}}, "notes_on_the_results": {"notes_with_values_in_HSE06_unless_they_name_another_method": ["Be_Ga–Ca_Ga(+1) has more bonds between the host's anions than at -2, so its further holes may be held by the rearranged host as much as by the defect.", "Be_Ga(+2) has a state in which atoms of the host have joined or left their sites to take the further holes, which isn't counted. It would lie under the less positive charges for a Fermi level below 0.79 eV.", "In HSE06 the host traps a hole by itself, 0.24 eV from the band's edge, so a further one that a defect holds no more than 0.05 eV deeper isn't counted."]}, "run_times": ["search of many r²SCAN relaxations, four at a time, in the small cell, 9 runs (80 atoms): 682 to 1,676 s each on 16 vCPUs (AMD EPYC, Intel Xeon).", "r²SCAN relaxation, in the main cell, 33 runs: 52 to 394 s each on 8 vCPUs (AMD EPYC, Intel Xeon).", "HSE06 band edges, in the primitive cell (10 atoms): 16 s on 32 vCPUs (AMD EPYC).", "r²SCAN band edges, in the primitive cell, 2 runs (10 atoms): 4 to 44 s each on 32 vCPUs (AMD EPYC).", "HSE06 relaxation, in the main cell, 27 runs: 7 to 23 s each on one H100.", "r²SCAN relaxation, in the large cell: 58 s on 32 vCPUs (AMD EPYC).", "r²SCAN relaxation, in the large cell, 5 runs: 7 to 17 s each on one H100.", "PBE0 relaxation, in the main cell, 6 runs: 6 to 15 s each on one H100.", "PBE0 band edges, in the primitive cell (10 atoms): 13 s on 32 vCPUs (AMD EPYC)."]}